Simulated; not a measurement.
{"formula": "MgAl2Te2Se2", "space_group": "P1", "property": "band gap", "method": {"name": "HSE06, without phonons or spin–orbit coupling, but for the values that name the coupling", "program": "dft", "known_error": "In our tests on 150 semiconductors to which it gave 1 to 4 eV, HSE06 missed the measured gap by 0.3 eV on average, and was up to about 1 eV too narrow in ionic ones."}, "notes": ["HSE06's band edges were sought on its k-mesh, at points where the ground state's bands lie at or near their edges, and where its own levels pointed to a narrower gap. So a place that symmetry doesn't fix is usually taken from those bands, and is only rough.", "The change that spin–orbit coupling makes to the gap is from HSE06 made self-consistent with it.", "In our tests on 16 gaps under 4 eV, HSE06 with the coupling was 0.2 eV narrower than measured on average, and it can be 1 eV narrower in an ionic crystal.", "Coordinates of k are in the reciprocal axes of the conventional cell."], "values": {"band_gap_eV": 3.07, "gap_type": "indirect", "valence_top_at": "near k = (−0.05, 0.33, 0.17)", "conduction_bottom_at": "near k = (0, 0, 0.06)", "least_direct_gap_eV": 3.2, "least_direct_gap_at": "Γ", "band_gap_with_spin_orbit_eV": 3.01, "least_direct_gap_with_spin_orbit_eV": 3.04}, "structure": {"cell": {"a": 5.94, "b": 6.008, "c": 6.936, "alpha": 114.33, "beta": 114.49, "gamma": 90.23}, "sites": [["Mg", "1a", 0, 0, 0], ["Al", "1a", 0.2729, 0.7729, 0.4965], ["Al", "1a", 0.4985, 0.5416, 0.9941], ["Te", "1a", 0.1174, 0.1567, 0.7205], ["Te", "1a", 0.8696, 0.4176, 0.2728], ["Se", "1a", 0.3982, 0.8901, 0.2565], ["Se", "1a", 0.6092, 0.6337, 0.7338]], "relaxed_in": "r²SCAN+rVV10", "starting_structure": "a calculated one from the Open Quantum Materials Database"}, "ground_state": {"method": "r²SCAN+rVV10", "program": "dft", "energy_above_hull_meV_per_atom": 15, "band_gap_eV": 2.67, "band_gap_with_spin_orbit_eV": 2.63, "magnetic_order": "none"}, "run_times": {"this_property": ["HSE06 single point with band energies, 2 runs (7 atoms): 15 s (3×3×3 k-mesh, bands at 2 k-points) and 29 s (4×4×4 k-mesh, bands at 3 k-points) on 16 vCPUs (AMD EPYC).", "HSE06+SOC single point with band energies (7 atoms, 3×3×3 k-mesh, bands at 2 k-points): 1.9 min on 16 vCPUs (AMD EPYC).", "Together these used 42 vCPU-minutes."]}}